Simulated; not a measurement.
{"formula": "ZrPdPt", "space_group": "Cmcm", "property": "Bader charges", "method": {"name": "r²SCAN, with Bader's analysis of the density", "program": "our DFT code", "known_error": "In our tests on over 100 crystals, our DFT code's and VASP's mean charges of an element differed by 0.01 e in the median, and by about 0.3 e at most, in perchlorates, where our DFT code's match a calculation with all the electrons."}, "notes": ["A Bader charge is not an oxidation state: in a salt it's usually smaller, and in an alloy it also counts how the atoms share the space.", "Our own script averages the atoms' charges, and gives any maximum of the density on a bond between two like atoms of a non-metal or metalloid to those atoms.", "Electrons between the atoms, as in an electride, count as an atom's unless the density has a maximum there.", "The values leave out spin–orbit coupling."], "structure": {"cell": {"a": 4.407, "b": 8.752, "c": 5.432}, "sites": [["Zr", "4c", 0, 0.305, 0.25], ["Pd", "4a", 0, 0, 0], ["Pt", "4c", 0, 0.6222, 0.25]], "relaxed_in": "r²SCAN", "starting_structure": "a calculated one from the Alexandria database"}, "values": {"mean_charges_e": {"Zr": 1.86, "Pd": -0.48, "Pt": -1.38}, "mean_basin_volumes_Å3": {"Zr": 12.8, "Pd": 17.6, "Pt": 21.9}}, "ground_state": {"method": "r²SCAN", "program": "our DFT code", "energy_above_hull_meV_per_atom": 43, "magnetic_order": "none"}, "run_times": {"this_property": ["Our DFT code, r²SCAN single point with Bader charges (6 atoms, 1,089 k-points): 25 s on 4 vCPUs (AMD EPYC)."]}}